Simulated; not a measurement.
{"material": "ZrIr₂ on AlGaSb₂(001)", "family": "metallic compounds on III–V and II–VI semiconductors", "design": {"semiconductor": "AlGaSb2", "face": "(001)", "contact": "ZrIr2"}, "name": "ZrIr₂ on AlGaSb₂(001)", "semiconductor": "AlGaSb2", "semiconductor_face": "(001)", "contact": "ZrIr2", "contact_structure": "relaxed from COD 1522490", "contact_space_group": "Fd-3m", "spin": "none, so any magnetic order is left out", "terminating_element": null, "segregated_element": null, "method": "Periodic cells of alternating semiconductor and contact, each with two interfaces and its own orientation of the contact, which takes the strain. The learned potential PET-MAD chose each cell's endings and arrangement. Our DFT code then relaxed all but the semiconductor's middle in r²SCAN (PAW, 480 eV). A barrier joins r²SCAN's Fermi level to the bulk's HSE06 band edges through the electrostatic potential in that middle, with spin–orbit coupling in the valence edge. It and the interface energy are means of the cell's two interfaces. The interface energy is against the bulk semiconductor and the strained contact, whose strain energy is the learned potential's, at the chemical potentials given, which are in the middle of any range that is left free, and against the pure element for any added atoms. That with no reservoir has each cell at the potentials that favour it least, of those that the two crystals allow with the difference between the two mixed elements held as given. A relaxation has settled once its forces are under 0.12 eV/Å and the next step promises under 0.03 eV, or once they are under 0.35 eV/Å and two steps have gained under 0.03 eV.", "check_against_measurements": {"summary": "This method failed its comparison with measurements on such contacts. Against 47 published barriers of cleanly laid contacts on III–V crystals, nearly all pure metals and two on an antimony-covered face, it was 0.30 eV off (root mean square), and 0.19 eV too low on average. The difference between two contacts on one crystal was 0.22 eV off, which is worse than the 0.17 eV of predicting none, though the difference between two semiconductors under one metal did beat that. These compounds, the ordered alloys and interface energies are unchecked. So these values are this method's, and aren't known to be a real contact's.", "properties": {}}, "notes": ["every interface is clean and at 0 K; the search lets the outer 3 to 4 Å of each crystal mix, which for a reactive metal can take up most or all of the contact, as that may be only 11 Å thick", "the search is short and can miss the lowest arrangement, and the barriers have no image lowering or band bending", "the k-mesh is shifted to leave out the zone's centre, so states at a band's very edge aren't sampled; a negative barrier means that the Fermi level lies in the band, and its size is rough", "VASP supplied the band edges' small steps from the k-mesh to the true extrema, and the spin–orbit shift", "the two mixed elements' chemical potentials differ as the energies of formation of AlSb and GaSb do, or as nearly as the contact allows", "AlGaSb₂ is an ordered crystal, which stands for the alloy with equal parts", "a parent compound's calculated gap is 0.2 to 0.4 eV too narrow, so this crystal's is probably narrower than the real alloy's"], "caution": "Some of these results are doubtful; see the notes after them.", "electron_barrier_eV": 0.55, "hole_barrier_eV": 0.3, "hse06_band_gap_eV": 0.85, "interface_energy_J_per_m2": 0.73, "interface_energy_with_no_reservoir_J_per_m2": 1.0, "values_are": "means over the cells", "cells_without_a_result": 0, "barrier_standard_error_eV": 0.1, "barrier_standard_error_is": "from the 0.14 eV by which such a contact's cells usually scatter", "chemical_potentials_against_the_elements_eV": {"Al": -0.3, "Ga": -0.23, "Sb": -0.23, "Zr": -1.12, "Ir": -0.56}, "cells": [{"contact_face": "(110)", "contact_strains_percent": [2.2, -3.6], "area_angstrom2": 114.0, "formula": "Al32Ga25Ir53Sb54Zr30", "electron_barrier_eV": 0.64, "hole_barrier_eV": 0.21, "interface_energy_J_per_m2": 0.62, "k_mesh": [4, 2, 1], "largest_force_eV_per_angstrom": 0.078, "relaxation_settled": true, "thickest_mixed_layer_angstrom": 2.5, "contact_atoms": 83, "contact_atoms_over_3.6_angstrom_from_the_semiconductors": 44, "structure_from_the_learned_potential": {"lattice_angstrom": [[8.716, 0.0, 0.0], [0.0, 13.075, 0.0], [4.147, 2.615, 39.232]], "species": ["Ir", "Ir", "Ir", "Zr", "Zr", "Zr", "Zr", "Zr", "Zr", "Ir", "Ir", "Ir", "Ir", "Ir", "Ir", "Ir", "Ir", "Ir", "Ir", "Zr", "Zr", "Zr", "Zr", "Zr", "Zr", "Ir", "Ir", "Ga", "Ir", "Ir", "Sb", "Sb", "Sb", "Sb", "Sb", "Sb", "Al", "Al", "Al", "Al", "Al", "Al", "Sb", "Sb", "Sb", "Sb", "Sb", "Sb", "Ga", "Ga", "Ga", "Ga", "Ga", "Ga", "Sb", "Sb", "Sb", "Sb", "Sb", "Sb", "Al", "Al", "Al", "Al", "Al", "Al", "Sb", "Sb", "Sb", "Sb", "Sb", "Sb", "Ga", "Ga", "Ga", "Ga", "Ga", "Ga", "Sb", "Sb", "Sb", "Sb", "Sb", "Sb", "Al", "Al", "Al", "Al", "Al", "Al", "Sb", "Sb", "Sb", "Sb", "Sb", "Sb", "Ga", "Ga", "Ga", "Ga", "Ga", "Ga", "Sb", "Sb", "Sb", "Sb", "Sb", "Sb", "Al", "Al", "Al", "Al", "Al", "Al", "Sb", "Sb", "Sb", "Sb", "Sb", "Sb", "Ga", "Ga", "Ga", "Ga", "Ga", "Ga", "Sb", "Sb", "Sb", "Sb", "Sb", "Ir", "Al", "Al", "Sb", "Al", "Al", "Al", "Al", "Al", "Ir", "Ir", "Ir", "Zr", "Al", "Zr", "Ir", "Zr", "Zr", "Zr", "Zr", "Ir", "Ir", "Ir", "Ir", "Ir", "Ir", "Ir", "Ir", "Ir", "Ir", "Zr", "Zr", "Zr", "Zr", "Zr", "Zr", "Ir", "Ir", "Ir", "Ir", "Ir", "Ir", "Ir", "Ir", "Ir", "Ir", "Ir", "Ir", "Zr", "Zr", "Zr", "Zr", "Zr", "Zr", "Ir", "Ir", "Ir", "Ir", "Ir", "Ir", "Ir", "Ir", "Ir"], "cartesian_positions_angstrom": [[6.977, 2.224, -16.294], [1.185, 10.959, -16.279], [4.124, 6.581, -16.089], [7.274, 7.188, -16.238], [1.41, 5.955, -16.256], [4.316, 1.68, -16.313], [4.37, 11.5, -16.236], [7.239, 10.351, -16.212], [1.431, 2.803, -16.283], [8.826, 13.431, -16.177], [5.888, 4.644, -15.959], [2.956, 9.0, -15.921], [3.433, 4.252, -14.927], [5.376, 8.689, -14.908], [6.62, 0.059, -14.778], [2.204, 12.876, -14.713], [0.569, 8.915, -14.696], [8.202, 4.106, -14.736], [0.01, 6.514, -13.81], [2.796, 6.943, -13.783], [5.925, 6.182, -13.77], [5.833, 2.709, -13.829], [2.928, 10.45, -13.704], [8.597, 11.405, -13.711], [0.145, 1.665, -13.725], [5.72, 10.902, -13.51], [2.966, 2.119, -13.498], [4.415, 13.121, -13.676], [7.239, 8.661, -12.743], [1.522, 4.414, -12.779], [4.11, 4.493, -12.209], [4.634, 8.587, -12.174], [1.048, 8.658, -11.973], [1.878, 13.02, -11.976], [6.752, 0.067, -12.014], [7.699, 4.433, -12.014], [2.063, 2.647, -11.079], [6.682, 10.44, -11.069], [1.906, 6.099, -10.92], [6.824, 6.974, -10.898], [6.499, 2.342, -10.587], [2.216, 10.773, -10.539], [4.357, 6.534, -9.412], [4.189, 2.244, -9.263], [4.541, 10.834, -9.255], [0.067, 2.166, -9.213], [8.647, 10.916, -9.184], [0.013, 6.529, -9.072], [-0.002, 0.011, -7.665], [8.701, 4.307, -7.65], [8.729, 8.755, -7.647], [4.358, 0.0, -7.752], [4.365, 4.422, -7.733], [4.35, 8.645, -7.734], [6.537, 13.075, -6.152], [6.537, 4.358, -6.152], [6.537, 8.716, -6.152], [2.179, 0.0, -6.152], [2.179, 4.358, -6.152], [2.179, 8.716, -6.152], [6.537, 10.896, -4.608], [6.537, 2.179, -4.608], [6.537, 6.537, -4.608], [2.179, 10.896, -4.608], [2.179, 2.179, -4.608], [2.179, 6.537, -4.608], [0.0, 10.896, -3.064], [8.716, 2.179, -3.064], [8.716, 6.537, -3.064], [4.358, 10.896, -3.064], [4.358, 2.179, -3.064], [4.358, 6.537, -3.064], [0.0, 0.0, -1.532], [8.716, 4.358, -1.532], [8.716, 8.716, -1.532], [4.358, 0.0, -1.532], [4.358, 4.358, -1.532], [4.358, 8.716, -1.532], [6.537, 13.075, 0.0], [6.537, 4.358, 0.0], [6.537, 8.716, 0.0], [2.179, 0.0, 0.0], [2.179, 4.358, 0.0], [2.179, 8.716, 0.0], [6.537, 10.896, 1.544], [6.537, 2.179, 1.544], [6.537, 6.537, 1.544], [2.179, 10.896, 1.544], [2.179, 2.179, 1.544], [2.179, 6.537, 1.544], [0.0, 10.896, 3.088], [8.716, 2.179, 3.088], [8.716, 6.537, 3.088], [4.358, 10.896, 3.088], [4.358, 2.179, 3.088], [4.358, 6.537, 3.088], [0.0, 0.0, 4.62], [8.716, 4.358, 4.62], [8.716, 8.716, 4.62], [4.358, 0.0, 4.62], [4.358, 4.358, 4.62], [4.358, 8.716, 4.62], [6.537, 13.075, 6.152], [6.537, 4.358, 6.152], [6.537, 8.716, 6.152], [2.179, 0.0, 6.152], [2.179, 4.358, 6.152], [2.179, 8.716, 6.152], [6.62, 10.918, 7.719], [6.543, 2.161, 7.768], [6.385, 6.523, 7.684], [2.313, 10.882, 7.658], [2.168, 2.168, 7.669], [2.107, 6.57, 7.668], [8.604, 6.343, 9.114], [4.438, 11.041, 9.261], [4.29, 2.207, 9.262], [0.168, 10.813, 9.226], [4.222, 6.624, 9.292], [0.058, 2.1, 9.304], [3.407, 4.373, 10.597], [0.828, 12.96, 10.63], [8.689, 8.503, 10.613], [0.81, 4.338, 10.738], [4.485, 8.874, 10.817], [3.723, 0.093, 10.844], [6.76, 9.099, 12.37], [5.936, 0.284, 12.466], [1.365, 6.92, 12.522], [5.34, 4.928, 12.604], [2.716, 10.053, 12.787], [2.038, 12.908, 12.768], [8.201, 4.248, 12.882], [8.56, 0.923, 12.96], [2.342, 2.627, 13.54], [7.6, 6.927, 13.84], [0.433, 11.25, 13.827], [3.687, 6.953, 13.888], [6.176, 2.587, 13.933], [4.916, 11.313, 13.941], [8.57, 2.595, 14.702], [4.022, 9.129, 15.237], [7.09, 4.812, 15.304], [1.326, 8.619, 15.231], [1.162, 0.435, 15.286], [1.19, 5.326, 15.253], [2.74, 11.561, 15.264], [6.979, 9.613, 15.36], [4.073, 0.939, 15.379], [4.212, 4.28, 15.395], [6.988, 12.946, 15.48], [5.655, 7.055, 15.546], [8.077, 7.054, 16.312], [3.26, 6.778, 16.352], [6.441, 2.441, 16.424], [5.052, 11.267, 16.45], [0.33, 11.285, 16.328], [2.006, 2.481, 16.422], [8.231, 9.243, 17.862], [2.332, 4.798, 17.811], [5.288, 0.492, 17.887], [8.424, 4.253, 17.783], [2.662, 9.776, 17.818], [2.657, 12.923, 17.888], [5.546, 8.607, 17.908], [5.568, 5.422, 17.904], [8.448, 1.063, 17.983], [4.245, 2.981, 17.762], [7.114, 11.688, 18.043], [1.339, 7.356, 17.975], [4.82, 11.225, 19.109], [7.738, 6.826, 18.966], [2.074, 2.41, 19.07], [0.734, 11.292, 19.011], [3.552, 6.795, 19.128], [6.36, 2.528, 19.173], [0.919, 0.472, 20.494], [3.834, 9.182, 20.398], [6.775, 4.86, 20.452], [6.978, 12.97, 20.528], [1.203, 8.669, 20.44], [4.104, 4.241, 20.412], [4.079, 1.038, 20.459], [7.006, 9.783, 20.437], [1.189, 5.439, 20.37], [2.752, 11.661, 20.621], [5.703, 7.332, 20.51], [8.63, 2.993, 20.354], [0.393, 11.193, 21.655], [3.467, 6.942, 21.807], [6.521, 2.568, 21.847], [4.985, 11.135, 21.852], [7.983, 6.939, 21.667], [2.002, 2.472, 21.821]]}, "structure_relaxed_in_r2scan": {"lattice_angstrom": [[8.716, 0.0, 0.0], [0.0, 13.075, 0.0], [4.168, 2.602, 39.263]], "species": ["Ir", "Ir", "Ir", "Zr", "Zr", "Zr", "Zr", "Zr", "Zr", "Ir", "Ir", "Ir", "Ir", "Ir", "Ir", "Ir", "Ir", "Ir", "Ir", "Zr", "Zr", "Zr", "Zr", "Zr", "Zr", "Ir", "Ir", "Ga", "Ir", "Ir", "Sb", "Sb", "Sb", "Sb", "Sb", "Sb", "Al", "Al", "Al", "Al", "Al", "Al", "Sb", "Sb", "Sb", "Sb", "Sb", "Sb", "Ga", "Ga", "Ga", "Ga", "Ga", "Ga", "Sb", "Sb", "Sb", "Sb", "Sb", "Sb", "Al", "Al", "Al", "Al", "Al", "Al", "Sb", "Sb", "Sb", "Sb", "Sb", "Sb", "Ga", "Ga", "Ga", "Ga", "Ga", "Ga", "Sb", "Sb", "Sb", "Sb", "Sb", "Sb", "Al", "Al", "Al", "Al", "Al", "Al", "Sb", "Sb", "Sb", "Sb", "Sb", "Sb", "Ga", "Ga", "Ga", "Ga", "Ga", "Ga", "Sb", "Sb", "Sb", "Sb", "Sb", "Sb", "Al", "Al", "Al", "Al", "Al", "Al", "Sb", "Sb", "Sb", "Sb", "Sb", "Sb", "Ga", "Ga", "Ga", "Ga", "Ga", "Ga", "Sb", "Sb", "Sb", "Sb", "Sb", "Ir", "Al", "Al", "Sb", "Al", "Al", "Al", "Al", "Al", "Ir", "Ir", "Ir", "Zr", "Al", "Zr", "Ir", "Zr", "Zr", "Zr", "Zr", "Ir", "Ir", "Ir", "Ir", "Ir", "Ir", "Ir", "Ir", "Ir", "Ir", "Zr", "Zr", "Zr", "Zr", "Zr", "Zr", "Ir", "Ir", "Ir", "Ir", "Ir", "Ir", "Ir", "Ir", "Ir", "Ir", "Ir", "Ir", "Zr", "Zr", "Zr", "Zr", "Zr", "Zr", "Ir", "Ir", "Ir", "Ir", "Ir", "Ir", "Ir", "Ir", "Ir"], "cartesian_positions_angstrom": [[6.968, 2.237, -16.336], [1.182, 10.972, -16.289], [4.118, 6.593, -16.184], [7.257, 7.161, -16.299], [1.413, 5.978, -16.284], [4.31, 1.677, -16.309], [4.356, 11.499, -16.226], [7.204, 10.297, -16.189], [1.433, 2.799, -16.322], [8.8, 13.425, -16.224], [5.892, 4.669, -16.017], [2.936, 8.992, -15.944], [3.458, 4.284, -14.934], [5.347, 8.632, -14.9], [6.62, 0.068, -14.805], [2.186, 12.904, -14.762], [0.547, 8.909, -14.738], [8.212, 4.108, -14.768], [0.026, 6.516, -13.842], [2.806, 6.917, -13.787], [5.952, 6.164, -13.777], [5.816, 2.736, -13.856], [2.909, 10.415, -13.739], [8.57, 11.404, -13.744], [0.131, 1.66, -13.763], [5.732, 10.905, -13.554], [2.926, 2.12, -13.531], [4.392, 13.114, -13.64], [7.242, 8.665, -12.761], [1.52, 4.402, -12.809], [4.105, 4.487, -12.211], [4.644, 8.626, -12.183], [1.053, 8.665, -12.023], [1.876, 12.97, -12.021], [6.692, 0.096, -12.051], [7.706, 4.411, -12.057], [2.047, 2.606, -11.091], [6.717, 10.468, -11.076], [1.939, 6.093, -10.922], [6.807, 6.988, -10.902], [6.471, 2.349, -10.59], [2.278, 10.748, -10.543], [4.368, 6.533, -9.385], [4.17, 2.242, -9.264], [4.587, 10.841, -9.246], [0.051, 2.169, -9.22], [8.689, 10.911, -9.196], [0.016, 6.526, -9.102], [0.001, 0.008, -7.667], [8.703, 4.315, -7.646], [8.732, 8.747, -7.648], [4.362, 0.006, -7.733], [4.36, 4.423, -7.715], [4.359, 8.648, -7.716], [6.537, 13.075, -6.152], [6.537, 4.358, -6.152], [6.537, 8.716, -6.152], [2.179, 0.0, -6.152], [2.179, 4.358, -6.152], [2.179, 8.716, -6.152], [6.537, 10.896, -4.608], [6.537, 2.179, -4.608], [6.537, 6.537, -4.608], [2.179, 10.896, -4.608], [2.179, 2.179, -4.608], [2.179, 6.537, -4.608], [0.0, 10.896, -3.064], [8.716, 2.179, -3.064], [8.716, 6.537, -3.064], [4.358, 10.896, -3.064], [4.358, 2.179, -3.064], [4.358, 6.537, -3.064], [0.0, 0.0, -1.532], [8.716, 4.358, -1.532], [8.716, 8.716, -1.532], [4.358, 0.0, -1.532], [4.358, 4.358, -1.532], [4.358, 8.716, -1.532], [6.537, 13.075, 0.0], [6.537, 4.358, 0.0], [6.537, 8.716, 0.0], [2.179, 0.0, 0.0], [2.179, 4.358, 0.0], [2.179, 8.716, 0.0], [6.537, 10.896, 1.544], [6.537, 2.179, 1.544], [6.537, 6.537, 1.544], [2.179, 10.896, 1.544], [2.179, 2.179, 1.544], [2.179, 6.537, 1.544], [0.0, 10.896, 3.088], [8.716, 2.179, 3.088], [8.716, 6.537, 3.088], [4.358, 10.896, 3.088], [4.358, 2.179, 3.088], [4.358, 6.537, 3.088], [0.0, 0.0, 4.62], [8.716, 4.358, 4.62], [8.716, 8.716, 4.62], [4.358, 0.0, 4.62], [4.358, 4.358, 4.62], [4.358, 8.716, 4.62], [6.537, 13.075, 6.152], [6.537, 4.358, 6.152], [6.537, 8.716, 6.152], [2.179, 0.0, 6.152], [2.179, 4.358, 6.152], [2.179, 8.716, 6.152], [6.61, 10.913, 7.723], [6.532, 2.164, 7.763], [6.405, 6.527, 7.693], [2.284, 10.881, 7.672], [2.19, 2.164, 7.681], [2.108, 6.574, 7.663], [8.624, 6.343, 9.135], [4.426, 11.042, 9.265], [4.303, 2.224, 9.294], [0.139, 10.805, 9.259], [4.225, 6.64, 9.271], [0.052, 2.084, 9.296], [3.393, 4.418, 10.588], [0.804, 12.955, 10.645], [8.693, 8.494, 10.678], [0.791, 4.306, 10.743], [4.454, 8.88, 10.829], [3.733, 0.093, 10.861], [6.713, 9.095, 12.422], [5.944, 0.212, 12.5], [1.39, 6.876, 12.565], [5.37, 4.888, 12.578], [2.667, 10.089, 12.765], [2.042, 12.89, 12.765], [8.191, 4.231, 12.898], [8.557, 0.877, 12.958], [2.352, 2.653, 13.604], [7.62, 6.896, 13.873], [0.457, 11.245, 13.884], [3.724, 6.972, 13.908], [6.176, 2.573, 13.923], [4.891, 11.214, 13.931], [8.555, 2.534, 14.689], [4.078, 9.121, 15.346], [7.156, 4.789, 15.363], [1.369, 8.566, 15.174], [1.178, 0.43, 15.281], [1.23, 5.238, 15.261], [2.736, 11.562, 15.288], [7.028, 9.57, 15.371], [4.071, 0.918, 15.397], [4.259, 4.26, 15.38], [7.001, 12.95, 15.487], [5.636, 6.945, 15.579], [8.089, 7.082, 16.328], [3.206, 6.788, 16.353], [6.428, 2.433, 16.435], [5.067, 11.316, 16.46], [0.32, 11.312, 16.375], [1.995, 2.454, 16.479], [8.22, 9.242, 17.861], [2.35, 4.806, 17.78], [5.283, 0.501, 17.938], [8.42, 4.238, 17.788], [2.639, 9.798, 17.776], [2.652, 12.933, 17.91], [5.514, 8.611, 17.904], [5.577, 5.414, 17.942], [8.472, 1.045, 18.002], [4.251, 2.994, 17.791], [7.109, 11.693, 18.088], [1.323, 7.361, 17.998], [4.796, 11.231, 19.094], [7.729, 6.848, 18.983], [2.082, 2.489, 19.123], [0.724, 11.251, 19.067], [3.547, 6.789, 19.136], [6.371, 2.537, 19.179], [0.939, 0.487, 20.474], [3.845, 9.188, 20.384], [6.783, 4.872, 20.447], [6.975, 12.992, 20.544], [1.217, 8.673, 20.424], [4.082, 4.258, 20.424], [4.066, 1.046, 20.523], [7.012, 9.801, 20.455], [1.179, 5.455, 20.389], [2.763, 11.685, 20.63], [5.697, 7.344, 20.526], [8.628, 3.008, 20.383], [0.414, 11.269, 21.7], [3.461, 6.962, 21.785], [6.487, 2.578, 21.818], [5.012, 11.144, 21.819], [7.968, 6.924, 21.683], [1.971, 2.446, 21.853]]}}, {"contact_face": "(111)", "contact_strains_percent": [0.2, -3.6], "area_angstrom2": 114.0, "formula": "Al30Ga24Ir65Sb54Zr35", "electron_barrier_eV": 0.46, "hole_barrier_eV": 0.39, "interface_energy_J_per_m2": 0.85, "rough_electron_barriers_at_the_semiconductors_upper_and_lower_faces_from_the_field_in_its_middle_eV": [0.3, 0.63], "k_mesh": [4, 2, 1], "largest_force_eV_per_angstrom": 0.113, "relaxation_settled": true, "thickest_mixed_layer_angstrom": 2.4, "contact_atoms": 100, "contact_atoms_over_3.6_angstrom_from_the_semiconductors": 59, "structure_from_the_learned_potential": {"lattice_angstrom": [[-8.716, 0.0, 0.0], [-4.358, -13.075, 0.0], [0.423, 0.592, 41.134]], "species": ["Ir", "Ir", "Ir", "Ir", "Ir", "Ir", "Ir", "Ir", "Ir", "Ir", "Ir", "Ir", "Ir", "Ir", "Ir", "Zr", "Zr", "Zr", "Zr", "Zr", "Ir", "Ir", "Ir", "Ir", "Zr", "Zr", "Zr", "Zr", "Sb", "Ir", "Sb", "Sb", "Sb", "Sb", "Sb", "Al", "Al", "Al", "Al", "Al", "Al", "Sb", "Sb", "Sb", "Sb", "Sb", "Sb", "Ga", "Ga", "Ga", "Ga", "Ga", "Ga", "Sb", "Sb", "Sb", "Sb", "Sb", "Sb", "Al", "Al", "Al", "Al", "Al", "Al", "Sb", "Sb", "Sb", "Sb", "Sb", "Sb", "Ga", "Ga", "Ga", "Ga", "Ga", "Ga", "Sb", "Sb", "Sb", "Sb", "Sb", "Sb", "Al", "Al", "Al", "Al", "Al", "Al", "Sb", "Sb", "Sb", "Sb", "Sb", "Sb", "Ga", "Ga", "Ga", "Ga", "Ga", "Ga", "Sb", "Sb", "Sb", "Sb", "Sb", "Sb", "Al", "Al", "Al", "Al", "Al", "Al", "Sb", "Sb", "Sb", "Sb", "Sb", "Sb", "Ga", "Ga", "Ga", "Ga", "Ga", "Ga", "Sb", "Zr", "Sb", "Sb", "Sb", "Sb", "Sb", "Al", "Ir", "Ir", "Ir", "Ir", "Al", "Ir", "Al", "Al", "Al", "Al", "Zr", "Zr", "Zr", "Zr", "Zr", "Ir", "Ir", "Ir", "Ir", "Ir", "Ir", "Ir", "Ir", "Ir", "Ir", "Ir", "Ir", "Ir", "Ir", "Ir", "Zr", "Zr", "Zr", "Zr", "Zr", "Ir", "Ir", "Ir", "Ir", "Ir", "Zr", "Zr", "Zr", "Zr", "Zr", "Ir", "Ir", "Ir", "Ir", "Ir", "Ir", "Ir", "Ir", "Ir", "Ir", "Ir", "Ir", "Ir", "Ir", "Ir", "Zr", "Zr", "Zr", "Zr", "Zr", "Ir", "Ir", "Ir", "Ir", "Ir", "Zr", "Zr", "Zr", "Zr", "Zr"], "cartesian_positions_angstrom": [[-3.203, -5.738, -15.927], [-11.993, -10.996, -15.88], [-7.568, -3.186, -15.683], [-2.902, -3.066, -15.886], [-7.615, -8.421, -15.752], [-7.208, -10.998, -15.893], [-3.271, -0.514, -15.395], [-7.204, -0.539, -15.589], [-7.208, -5.768, -15.592], [-2.893, -8.33, -15.552], [-9.608, -6.737, -15.611], [-9.62, -11.905, -15.642], [-0.898, -1.48, -15.543], [-5.259, -9.314, -15.499], [-5.216, -4.167, -15.367], [-9.679, -4.287, -14.428], [-5.261, -12.152, -14.314], [-9.624, -9.572, -14.263], [-5.277, -1.781, -14.136], [-5.14, -6.834, -14.236], [-11.201, -11.9, -13.436], [-6.874, -9.842, -13.417], [-2.388, -2.098, -13.322], [-2.36, -6.507, -13.306], [-8.166, -6.996, -13.305], [-8.233, -12.195, -13.181], [-3.837, -9.537, -13.199], [-8.244, -1.725, -13.178], [-3.959, -4.262, -13.005], [-7.028, -4.343, -12.96], [-1.512, -0.176, -11.62], [-5.921, -0.482, -11.538], [-10.135, -8.463, -11.534], [-6.03, -8.221, -11.529], [-9.613, -4.945, -11.529], [-3.621, -6.964, -11.333], [-11.033, -11.042, -11.04], [-6.677, -10.758, -11.005], [-2.27, -2.628, -10.838], [-6.588, -5.7, -10.816], [-6.635, -2.969, -10.861], [-4.446, -10.889, -9.357], [-8.818, -10.913, -9.36], [-4.428, -2.314, -9.271], [-8.749, -2.265, -9.242], [-8.634, -6.447, -9.188], [-4.543, -6.37, -9.026], [-8.711, -8.773, -7.74], [-8.721, -4.342, -7.642], [-4.379, -8.74, -7.735], [-4.33, -4.246, -7.562], [-4.36, -0.023, -7.762], [0.011, 0.002, -7.755], [-10.896, -8.716, -6.152], [-2.179, -4.358, -6.152], [-6.537, -8.716, -6.152], [-6.537, -4.358, -6.152], [-6.537, 0.0, -6.152], [-2.179, 0.0, -6.152], [-10.896, -10.896, -4.608], [-2.179, -6.537, -4.608], [-6.537, -10.896, -4.608], [-6.537, -6.537, -4.608], [-6.537, -2.179, -4.608], [-2.179, -2.179, -4.608], [-8.716, -10.896, -3.064], [-8.716, -6.537, -3.064], [-4.358, -10.896, -3.064], [-4.358, -6.537, -3.064], [-4.358, -2.179, -3.064], [-8.716, -2.179, -3.064], [-8.716, -8.716, -1.532], [-8.716, -4.358, -1.532], [-4.358, -8.716, -1.532], [-4.358, -4.358, -1.532], [-4.358, 0.0, -1.532], [0.0, 0.0, -1.532], [-10.896, -8.716, 0.0], [-2.179, -4.358, 0.0], [-6.537, -8.716, 0.0], [-6.537, -4.358, 0.0], [-6.537, 0.0, 0.0], [-2.179, 0.0, 0.0], [-10.896, -10.896, 1.544], [-2.179, -6.537, 1.544], [-6.537, -10.896, 1.544], [-6.537, -6.537, 1.544], [-6.537, -2.179, 1.544], [-2.179, -2.179, 1.544], [-8.716, -10.896, 3.088], [-8.716, -6.537, 3.088], [-4.358, -10.896, 3.088], [-4.358, -6.537, 3.088], [-4.358, -2.179, 3.088], [-8.716, -2.179, 3.088], [-8.716, -8.716, 4.62], [-8.716, -4.358, 4.62], [-4.358, -8.716, 4.62], [-4.358, -4.358, 4.62], [-4.358, 0.0, 4.62], [0.0, 0.0, 4.62], [-10.896, -8.716, 6.152], [-2.179, -4.358, 6.152], [-6.537, -8.716, 6.152], [-6.537, -4.358, 6.152], [-6.537, 0.0, 6.152], [-2.179, 0.0, 6.152], [-10.903, -10.887, 7.67], [-2.076, -6.54, 7.622], [-6.591, -10.883, 7.68], [-6.508, -6.55, 7.706], [-6.562, -2.187, 7.75], [-2.265, -2.18, 7.674], [-4.219, -6.631, 9.117], [-4.384, -10.82, 9.174], [-8.703, -6.522, 9.244], [-8.758, -10.869, 9.241], [-8.844, -2.152, 9.28], [-4.359, -2.239, 9.362], [-4.054, -4.573, 10.749], [-8.764, -8.699, 10.837], [-4.233, -8.709, 10.804], [-8.727, -13.039, 10.812], [-4.394, -12.901, 10.764], [-8.506, -4.406, 10.898], [-6.481, -8.292, 12.215], [-1.42, -2.239, 12.251], [-6.196, -5.182, 12.201], [-10.96, -12.986, 12.345], [-6.597, -12.425, 12.337], [-1.995, -5.065, 12.541], [-10.87, -9.002, 12.614], [-7.304, -2.596, 12.673], [-10.774, -6.884, 14.481], [-10.909, -11.346, 14.407], [-2.034, -1.004, 14.453], [-6.253, -3.844, 14.463], [-8.907, -3.738, 14.578], [-6.404, -8.754, 14.678], [-4.582, -1.479, 14.56], [-4.685, -11.76, 14.664], [-4.69, -6.648, 14.729], [-8.99, -8.962, 14.792], [-7.61, -6.382, 15.156], [-7.69, -11.663, 15.173], [-3.241, -3.988, 15.166], [-7.621, -1.204, 15.179], [-3.362, -9.131, 15.424], [-5.6, 0.012, 16.403], [-9.627, -5.266, 16.537], [-5.656, -10.491, 16.615], [-1.325, -2.621, 16.531], [-5.699, -5.277, 16.701], [-10.011, -7.836, 16.968], [-9.647, -10.476, 16.718], [-5.247, -2.667, 16.71], [-0.912, -0.042, 16.807], [-5.27, -7.907, 16.998], [-3.269, -6.19, 16.91], [-7.631, -3.562, 16.889], [-11.955, -11.497, 17.009], [-3.269, -0.986, 16.957], [-7.617, -8.863, 17.1], [-7.699, -6.403, 18.353], [-3.317, -3.784, 18.338], [-7.693, -1.18, 18.356], [-7.674, -11.668, 18.382], [-3.328, -9.086, 18.542], [-4.942, -11.559, 18.984], [-9.244, -9.264, 19.076], [-4.889, -6.248, 18.979], [-9.334, -3.769, 18.862], [-5.058, -1.053, 18.854], [-6.27, -9.045, 19.544], [-10.621, -6.418, 19.497], [-6.258, -3.779, 19.412], [-1.885, -1.203, 19.478], [-10.619, -11.682, 19.549], [-8.567, 0.002, 21.008], [-8.618, -10.422, 21.371], [-4.268, -7.833, 20.967], [-8.581, -5.233, 20.915], [-4.186, -2.588, 20.827], [-3.808, -10.441, 21.187], [-8.168, -7.817, 21.087], [-3.805, -5.207, 21.103], [-8.181, -2.585, 20.986], [-3.836, 0.064, 20.919], [-6.213, -11.369, 21.301], [-10.581, -8.686, 21.284], [-6.197, -6.115, 21.271], [-1.833, -3.556, 21.309], [-6.163, -0.966, 21.345], [-6.25, -9.002, 22.715], [-10.623, -6.331, 22.706], [-6.279, -3.731, 22.646], [-1.931, -1.191, 22.708], [-10.609, -11.648, 22.758], [-7.855, -1.183, 23.332], [-7.763, -11.974, 23.356], [-3.5, -8.783, 23.329], [-7.824, -6.28, 23.306], [-3.672, -3.646, 23.261], [-4.822, -11.641, 23.739], [-9.225, -8.987, 23.794], [-4.871, -6.347, 23.776], [-9.18, -3.743, 23.688], [-4.879, -1.18, 23.869]]}, "structure_relaxed_in_r2scan": {"lattice_angstrom": [[-8.716, 0.0, 0.0], [-4.358, -13.075, 0.0], [0.38, 0.657, 41.237]], "species": ["Ir", "Ir", "Ir", "Ir", "Ir", "Ir", "Ir", "Ir", "Ir", "Ir", "Ir", "Ir", "Ir", "Ir", "Ir", "Zr", "Zr", "Zr", "Zr", "Zr", "Ir", "Ir", "Ir", "Ir", "Zr", "Zr", "Zr", "Zr", "Sb", "Ir", "Sb", "Sb", "Sb", "Sb", "Sb", "Al", "Al", "Al", "Al", "Al", "Al", "Sb", "Sb", "Sb", "Sb", "Sb", "Sb", "Ga", "Ga", "Ga", "Ga", "Ga", "Ga", "Sb", "Sb", "Sb", "Sb", "Sb", "Sb", "Al", "Al", "Al", "Al", "Al", "Al", "Sb", "Sb", "Sb", "Sb", "Sb", "Sb", "Ga", "Ga", "Ga", "Ga", "Ga", "Ga", "Sb", "Sb", "Sb", "Sb", "Sb", "Sb", "Al", "Al", "Al", "Al", "Al", "Al", "Sb", "Sb", "Sb", "Sb", "Sb", "Sb", "Ga", "Ga", "Ga", "Ga", "Ga", "Ga", "Sb", "Sb", "Sb", "Sb", "Sb", "Sb", "Al", "Al", "Al", "Al", "Al", "Al", "Sb", "Sb", "Sb", "Sb", "Sb", "Sb", "Ga", "Ga", "Ga", "Ga", "Ga", "Ga", "Sb", "Zr", "Sb", "Sb", "Sb", "Sb", "Sb", "Al", "Ir", "Ir", "Ir", "Ir", "Al", "Ir", "Al", "Al", "Al", "Al", "Zr", "Zr", "Zr", "Zr", "Zr", "Ir", "Ir", "Ir", "Ir", "Ir", "Ir", "Ir", "Ir", "Ir", "Ir", "Ir", "Ir", "Ir", "Ir", "Ir", "Zr", "Zr", "Zr", "Zr", "Zr", "Ir", "Ir", "Ir", "Ir", "Ir", "Zr", "Zr", "Zr", "Zr", "Zr", "Ir", "Ir", "Ir", "Ir", "Ir", "Ir", "Ir", "Ir", "Ir", "Ir", "Ir", "Ir", "Ir", "Ir", "Ir", "Zr", "Zr", "Zr", "Zr", "Zr", "Ir", "Ir", "Ir", "Ir", "Ir", "Zr", "Zr", "Zr", "Zr", "Zr"], "cartesian_positions_angstrom": [[-3.09, -5.713, -16.009], [-11.83, -10.945, -15.991], [-7.403, -3.122, -15.752], [-2.81, -3.006, -15.976], [-7.382, -8.285, -15.66], [-7.09, -10.891, -15.972], [-3.082, -0.453, -15.464], [-7.119, -0.451, -15.738], [-7.051, -5.649, -15.979], [-2.701, -8.306, -15.717], [-9.439, -6.64, -15.896], [-9.468, -11.863, -15.619], [-0.762, -1.484, -15.53], [-5.064, -9.269, -15.518], [-5.075, -4.132, -15.381], [-9.581, -4.282, -14.661], [-5.1, -12.038, -14.384], [-9.446, -9.516, -14.305], [-5.16, -1.657, -14.25], [-4.986, -6.692, -14.327], [-11.099, -11.803, -13.492], [-6.745, -9.848, -13.442], [-2.3, -2.261, -13.262], [-2.012, -6.833, -13.55], [-7.995, -6.927, -13.402], [-8.084, -12.17, -13.213], [-3.681, -9.388, -13.262], [-8.147, -1.674, -13.226], [-4.321, -4.103, -12.814], [-7.051, -4.268, -12.787], [-1.42, -0.14, -11.724], [-5.876, -0.421, -11.611], [-10.032, -8.323, -11.433], [-5.875, -8.122, -11.634], [-9.68, -4.586, -11.886], [-3.49, -6.563, -11.614], [-10.93, -10.945, -11.066], [-6.592, -10.68, -11.005], [-2.314, -2.425, -10.705], [-6.735, -5.74, -10.72], [-6.686, -2.854, -10.766], [-4.379, -10.862, -9.371], [-8.756, -10.882, -9.347], [-4.483, -2.28, -9.185], [-8.784, -2.244, -9.15], [-8.801, -6.521, -9.204], [-4.491, -6.342, -9.176], [-8.694, -8.741, -7.716], [-8.748, -4.378, -7.644], [-4.368, -8.694, -7.764], [-4.329, -4.298, -7.576], [-4.364, 0.019, -7.744], [0.006, 0.05, -7.735], [-10.896, -8.716, -6.152], [-2.179, -4.358, -6.152], [-6.537, -8.716, -6.152], [-6.537, -4.358, -6.152], [-6.537, 0.0, -6.152], [-2.179, 0.0, -6.152], [-10.896, -10.896, -4.608], [-2.179, -6.537, -4.608], [-6.537, -10.896, -4.608], [-6.537, -6.537, -4.608], [-6.537, -2.179, -4.608], [-2.179, -2.179, -4.608], [-8.716, -10.896, -3.064], [-8.716, -6.537, -3.064], [-4.358, -10.896, -3.064], [-4.358, -6.537, -3.064], [-4.358, -2.179, -3.064], [-8.716, -2.179, -3.064], [-8.716, -8.716, -1.532], [-8.716, -4.358, -1.532], [-4.358, -8.716, -1.532], [-4.358, -4.358, -1.532], [-4.358, 0.0, -1.532], [0.0, 0.0, -1.532], [-10.896, -8.716, 0.0], [-2.179, -4.358, 0.0], [-6.537, -8.716, 0.0], [-6.537, -4.358, 0.0], [-6.537, 0.0, 0.0], [-2.179, 0.0, 0.0], [-10.896, -10.896, 1.544], [-2.179, -6.537, 1.544], [-6.537, -10.896, 1.544], [-6.537, -6.537, 1.544], [-6.537, -2.179, 1.544], [-2.179, -2.179, 1.544], [-8.716, -10.896, 3.088], [-8.716, -6.537, 3.088], [-4.358, -10.896, 3.088], [-4.358, -6.537, 3.088], [-4.358, -2.179, 3.088], [-8.716, -2.179, 3.088], [-8.716, -8.716, 4.62], [-8.716, -4.358, 4.62], [-4.358, -8.716, 4.62], [-4.358, -4.358, 4.62], [-4.358, 0.0, 4.62], [0.0, 0.0, 4.62], [-10.896, -8.716, 6.152], [-2.179, -4.358, 6.152], [-6.537, -8.716, 6.152], [-6.537, -4.358, 6.152], [-6.537, 0.0, 6.152], [-2.179, 0.0, 6.152], [-10.912, -10.889, 7.68], [-2.045, -6.537, 7.649], [-6.619, -10.885, 7.688], [-6.488, -6.553, 7.717], [-6.59, -2.187, 7.767], [-2.288, -2.18, 7.689], [-4.198, -6.636, 9.135], [-4.408, -10.801, 9.179], [-8.661, -6.498, 9.293], [-8.781, -10.887, 9.271], [-8.875, -2.15, 9.291], [-4.397, -2.283, 9.358], [-4.048, -4.581, 10.786], [-8.75, -8.704, 10.857], [-4.186, -8.708, 10.834], [-8.839, -13.103, 10.804], [-4.532, -12.863, 10.757], [-8.398, -4.349, 10.953], [-6.451, -8.356, 12.229], [-1.176, -2.14, 12.336], [-6.104, -5.3, 12.336], [-11.099, -12.987, 12.358], [-6.763, -12.433, 12.362], [-1.91, -4.992, 12.514], [-10.831, -8.975, 12.62], [-7.119, -2.642, 12.683], [-10.707, -6.866, 14.474], [-10.855, -11.33, 14.422], [-1.996, -0.961, 14.511], [-6.137, -3.798, 14.534], [-8.758, -3.789, 14.608], [-6.342, -8.82, 14.705], [-4.532, -1.548, 14.605], [-4.625, -11.778, 14.707], [-4.6, -6.64, 14.702], [-8.956, -9.03, 14.766], [-7.546, -6.472, 15.222], [-7.634, -11.652, 15.23], [-3.099, -4.011, 15.177], [-7.552, -1.196, 15.21], [-3.301, -9.124, 15.442], [-5.526, 0.003, 16.396], [-9.506, -5.273, 16.571], [-5.584, -10.508, 16.664], [-1.253, -2.629, 16.543], [-5.629, -5.291, 16.716], [-9.935, -7.858, 16.917], [-9.572, -10.479, 16.76], [-5.144, -2.677, 16.815], [-0.836, -0.052, 16.859], [-5.155, -7.92, 17.013], [-3.176, -6.161, 16.919], [-7.548, -3.524, 16.924], [-11.875, -11.499, 17.065], [-3.203, -0.958, 17.017], [-7.539, -8.85, 17.117], [-7.596, -6.4, 18.402], [-3.207, -3.779, 18.354], [-7.612, -1.18, 18.406], [-7.609, -11.658, 18.462], [-3.241, -9.069, 18.584], [-4.873, -11.579, 19.023], [-9.218, -9.207, 19.083], [-4.733, -6.252, 18.971], [-9.203, -3.815, 18.898], [-4.99, -1.008, 18.899], [-6.168, -8.997, 19.541], [-10.5, -6.393, 19.492], [-6.143, -3.746, 19.42], [-1.79, -1.151, 19.52], [-10.547, -11.634, 19.565], [-8.476, 0.093, 21.094], [-8.499, -10.31, 21.367], [-4.174, -7.762, 20.981], [-8.52, -5.114, 21.082], [-4.138, -2.502, 20.869], [-3.74, -10.361, 21.154], [-8.128, -7.708, 20.966], [-3.706, -5.128, 21.085], [-8.115, -2.481, 20.957], [-3.783, 0.15, 20.966], [-6.142, -11.3, 21.336], [-10.495, -8.642, 21.357], [-6.124, -6.025, 21.182], [-1.78, -3.424, 21.305], [-6.095, -0.891, 21.434], [-6.178, -8.924, 22.735], [-10.495, -6.299, 22.722], [-6.182, -3.669, 22.626], [-1.856, -1.091, 22.746], [-10.532, -11.553, 22.79], [-7.822, -1.121, 23.391], [-7.711, -11.847, 23.407], [-3.47, -8.753, 23.329], [-7.61, -6.462, 23.268], [-3.579, -3.573, 23.274], [-4.746, -11.527, 23.746], [-9.09, -8.92, 23.85], [-4.728, -6.263, 23.714], [-9.087, -3.639, 23.632], [-4.812, -1.064, 23.879]]}}], "notes_on_the_results": {"notes": ["in all of its cells the two crystals have mixed, so the interface isn't abrupt: the barrier there is that of the mixed layer found, and not of the contact's own crystal and face, and the interface energy includes the heat of that reaction, as far as this thin cell and short search let it go", "the search could add or remove atoms at the chemical potentials given, as if from a reservoir, and the interface energy includes what that gained; had the two crystals been their only source, with pure elements left over or the alloy's proportions shifted, the same cells would give 1.00 J/m², or less if those elements reacted in turn", "along (001) this ordered alloy is a stack of pure planes, and the search tried only three of each face's four endings, so which parent compound's layer meets the contact, and a surplus of up to a plane, may come from that limit or from only a slight preference"]}, "run_times": ["structure search with the learned potential PET-MAD, 3 runs (171 to 208 atoms): 1,474 to 1,511 s each on 16 vCPUs (AMD EPYC).", "r²SCAN relaxation in our DFT code, 2 runs (194 to 208 atoms): 319 to 691 s each on 60 vCPUs (AMD EPYC).", "r²SCAN single point in our DFT code (194 atoms): 435 s on 60 vCPUs (AMD EPYC).", "r²SCAN single point in our DFT code (208 atoms): 180 s on 60 vCPUs (AMD EPYC)."]}